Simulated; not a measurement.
{"formula": "La3Pd4Ge4", "space_group": "Immm", "property": "surface energy and work function", "of": {"face": "(1 1 4)", "termination": "Ge, with Ge at 0.24 Å and LaPd at 0.51 Å beneath it as cut"}, "method": {"name": "r²SCAN on a slab", "program": "dft", "known_error": "In our r²SCAN tests, work functions were 0.2 eV too low on average and up to 0.7 (37 faces of 16 crystals), and five elements' mean surface energies within 21% of measurement; compounds' are untested."}, "notes": ["The surface stress is rough: in our test on one face of a metal, it went from 0.8 to 1.9 N/m with the mesh and the thickness.", "The cut breaks 11.7 La–Ge (3.26 to 3.31 Å), 11.7 La–Pd (3.25 to 3.37 Å), 7.0 Pd–Ge (2.50 to 2.58 Å) and 2.3 Pd–Pd (3.06 Å) bonds per nm², for the two new faces together.", "The slab is bare and stoichiometric. A learned potential (PET-OMat) chose its cut and starting positions, from which r²SCAN relaxed it. A reconstruction may have been missed, and no other thickness was tried."], "values": {"surface_energy_J_per_m2": 1.01, "work_function_eV": 3.6, "tensile_surface_stress_averaged_over_directions_N_per_m": 0.6, "outer_atoms_move_out_from_slab_middle_A": {"Ge": -0.17}}, "structure": {"cell": {"a": 4.252, "b": 4.399, "c": 25.158}, "sites": [["La", "2a", 0, 0, 0], ["La", "4j", 0.5, 0, 0.3518], ["Pd", "4i", 0, 0, 0.2495], ["Pd", "4j", 0.5, 0, 0.0975], ["Ge", "4i", 0, 0, 0.45], ["Ge", "4j", 0.5, 0, 0.1971]], "relaxed_in": "r²SCAN", "starting_structure": "a calculated one from the Materials Project", "slab": {"atoms": 44, "thickness_A": 11.0, "surface_cell": {"a": 6.12, "b": 14.27, "gamma": 78.5}}}, "ground_state": {"method": "r²SCAN", "program": "dft", "energy_above_hull_meV_per_atom": 0, "magnetic_order": "none"}, "run_times": {"this_property": ["The learned potential PET-OMat, first guess at the structure, which DFT may not use (11 atoms): 15 s on 4 vCPUs (AMD EPYC).", "The learned potential PET-OMat, screening and relaxations of candidate slabs, 3 runs (at most 112 atoms): from 51 s (1 face) to 5.7 min (15 faces) on 16 vCPUs (AMD EPYC), summing to 7.5 min.", "r²SCAN relaxation in a fixed cell, 3 runs (18 k-points, cell with vacuum): from 1.9 min to 2.6 min (both of those: 55 atoms, 5 steps) on 16 vCPUs (AMD EPYC), summing to 6.7 min.", "r²SCAN single point, 6 runs: from 45 s (11 atoms, 1,170 k-points) to 2.2 min (55 atoms, 39 k-points, cell with vacuum) on 16 vCPUs (AMD EPYC), summing to 9.3 min.", "Together these used 6.3 vCPU-hours.", "These runs were for 3 cuts of its faces together."]}}